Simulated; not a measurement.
{"formula": "SnH4", "space_group": "C2/c", "property": "band gap", "method": {"name": "HSE06, without phonons or spin–orbit coupling, but for the values that name the coupling", "program": "dft", "known_error": "In our tests on crystals of molecules or rare-gas atoms, HSE06's gap was 2 to 4.6 eV narrower than our G₀W₀'s and 3.8 narrower than one measured band gap, though 0.3 above one edge of absorption."}, "notes": ["HSE06's band edges were sought on its k-mesh, at points where the ground state's bands lie at or near their edges, and where its own levels pointed to a narrower gap. So a place that symmetry doesn't fix is usually taken from those bands, and is only rough.", "The change that spin–orbit coupling makes to the gap is from HSE06 made self-consistent with it.", "Coordinates of k are in the reciprocal axes of the conventional cell.", "The remaining notes are on the crystal's structure and ground state.", "A real form can lie above another if it is made at high pressure or temperature. DFT can also misrank two forms, as r²SCAN puts rutile above anatase, and hcp Co above bcc."], "structure": {"cell": {"a": 8.839, "b": 4.413, "c": 8.859, "beta": 121.92}, "sites": [["Sn", "4e", 0, 0.0444, 0.25], ["H", "8f", 0.0472, 0.2694, 0.4268], ["H", "8f", 0.1798, 0.1797, 0.8055]], "relaxed_in": "r²SCAN+rVV10", "starting_structure": "a measured one, of the deuterated compound, from the Crystallography Open Database"}, "values": {"band_gap_eV": 5.84, "gap_type": "indirect", "valence_top_at": "near k = (0, 0.27, 0)", "conduction_bottom_at": "near k = (0.52, 0.49, −0.37)", "least_direct_gap_eV": 6.23, "least_direct_gap_at": "near k = (0.34, 0.44, −0.25)", "band_gap_with_spin_orbit_eV": 5.82, "least_direct_gap_with_spin_orbit_eV": 6.22}, "ground_state": {"method": "r²SCAN+rVV10", "program": "dft", "energy_above_hull_meV_per_atom": 259, "band_gap_eV": 5.12, "band_gap_with_spin_orbit_eV": 5.1, "magnetic_order": "none"}, "notes_on_the_results": {"notes": ["The remaining notes are on the crystal's structure and ground state.", "Another structure of this formula, one from the Materials Project in space group Cmcm, lies 53 meV per atom below the crystal."]}, "run_times": {"this_property": ["HSE06 single point with band energies, 2 runs (10 atoms): 7 s (30 k-points, bands at 3 k-points) and 9 s (50 k-points, bands at 7 k-points) on 16 vCPUs (Intel Xeon).", "HSE06+SOC single point with band energies (10 atoms, 30 k-points, bands at 3 k-points): 27 s on 16 vCPUs (Intel Xeon).", "Together these used 11 vCPU-minutes."]}}